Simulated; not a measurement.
{"material": "monolayer SnS on ZrTe₂", "family": "contacts to monolayer semiconductors", "design": {"channel": "SnS", "contact": "ZrTe2", "face": null}, "system": "monolayer SnS on ZrTe₂", "channel": "SnS", "contact": "ZrTe₂", "contact_structure": "1T", "contact_face": "(0001)", "method": "One unstrained sheet on a slab of the contact, relaxed in r²SCAN+rVV10 by our DFT code, with 0.1 eV of Gaussian smearing, from a structure that the learned potential PET-MAD had chosen and relaxed. The free sheet's HSE06 band edges, with spin–orbit shifts from r²SCAN in VASP, are placed by the electrostatic potential at the sheet's innermost atoms. The values are the cells' weighted mean.", "check_against_measurements": {"summary": "Against published spectra of 18 monolayers on clean conductors (such as those of Bruix et al.), hole barriers were 0.20 eV off (root mean square, and 0.64 at worst), and the change from one channel to another 0.13 eV off, while three monolayer transistors' electron barriers (Xing et al. and Liu et al.) were 0.16 to 0.63 eV under the calculated ones. The change from one contact to another is much less sure: in those spectra it was 0.23 eV off, no better than predicting no change (0.20), and in devices, mostly of thicker flakes that were calculated as one sheet, it was 0.34 eV off against 0.42, a gain that rests on one laboratory's series, with only 5 of 14 large calculated changes measured at half their size or more. One more measured contact gave no result, as its relaxation didn't settle. A later comparison, with one spectrum each of MoSSe, WSSe, PtTe₂, phosphorene, arsenene and PbI₂ (such as that of Sakano et al.), was worse: their hole barriers were 0.38 eV off (0.73 for phosphorene), and a change of channel 0.41 eV, against 0.73 for predicting none. Beyond those, only the dichalcogenides of Mo and W, PtSe₂, InSe and GaSe were compared. The other properties, the metallic compounds and most of the other contacts weren't.", "properties": {"electron barrier": {"bar": "missed, with an error of 0.23 eV in a change of contact in spectra, against 0.20 for predicting no change, though it met the bar in devices and, over all the spectra, for a change of channel", "least_change_taken_as_resolved": "0.45 eV"}, "hole barrier": {"bar": "missed, with an error of 0.23 eV in a change of contact in spectra, against 0.20 for predicting no change, though it met the bar in devices and, over all the spectra, for a change of channel", "least_change_taken_as_resolved": "0.45 eV"}}, "failed": {"a barrier's change between two contacts, against spectra": "an error in a change of 0.23 eV, against a bar of 0.40 and 0.20 for predicting no change, though it beat that against devices"}}, "limits": "This is an ideal, clean and static contact to an undoped sheet, unlike a metal that is evaporated straight onto one. The free sheet's edges are moved rigidly, which leaves out the contact's screening of the gap and the mixing of their states. Barriers read from transistors can be far lower. Only pure Fe, Co and Ni have spin, and no charge density wave is looked for, though a contact's free top layer can relax into one. The sheet can shift one thin slab's work function by up to about 0.3 eV.", "definitions": "The electron barrier is the sheet's conduction edge less the Fermi level, and the hole barrier the Fermi level less its valence edge. The spacing is between the two facing planes of atoms. The work of separation parts the two without letting either relax.", "free_sheet": {"structure": "puckered", "lattice_A": [3.959, 4.351], "ionisation_energy_eV": 5.134, "electron_affinity_eV": 2.996}, "values": {"electron_barrier_eV": 1.76, "hole_barrier_eV": 0.378, "work_function_of_slab_underside_eV": 5.019, "vacuum_level_change_on_adding_sheet_eV": -0.223, "rigid_work_of_separation_J_per_m2": 0.315, "spacing_between_outer_planes_A": 3.324}, "cells": [{"contact_thickness": "2 layers", "contact_strains": [0.0188, -0.0195], "area_A2": 206.71, "weight": 1, "values": {"electron_barrier_eV": 1.76, "hole_barrier_eV": 0.378, "work_function_of_slab_underside_eV": 5.019, "vacuum_level_change_on_adding_sheet_eV": -0.223, "rigid_work_of_separation_J_per_m2": 0.315, "spacing_between_outer_planes_A": 3.324}, "largest_force_eV_per_A": 0.005, "structure_from_learned_potential": {"cell_A": [[-7.919, 8.701, 0.0], [-11.878, -13.052, 0.0], [0.0, 0.0, 30.829]], "symbols": ["Sn", "Sn", "S", "S", "Sn", "Sn", "S", "S", "Sn", "Sn", "S", "S", "Sn", "Sn", "S", "S", "Sn", "Sn", "S", "S", "Sn", "Sn", "S", "S", "Sn", "Sn", "S", "S", "Sn", "Sn", "S", "S", "Sn", "Sn", "S", "S", "Sn", "Sn", "S", "S", "Sn", "Sn", "S", "S", "Sn", "Sn", "S", "S", "Te", "Te", "Te", "Te", "Te", "Te", "Te", "Te", "Te", "Te", "Te", "Te", "Te", "Te", "Te", "Zr", "Zr", "Zr", "Zr", "Zr", "Zr", "Zr", "Zr", "Zr", "Zr", "Zr", "Zr", "Zr", "Zr", "Zr", "Te", "Te", "Te", "Te", "Te", "Te", "Te", "Te", "Te", "Te", "Te", "Te", "Te", "Te", "Te", "Te", "Te", "Te", "Te", "Te", "Te", "Te", "Te", "Te", "Te", "Te", "Te", "Te", "Te", "Te", "Zr", "Zr", "Zr", "Zr", "Zr", "Zr", "Zr", "Zr", "Zr", "Zr", "Zr", "Zr", "Zr", "Zr", "Zr", "Te", "Te", "Te", "Te", "Te", "Te", "Te", "Te", "Te", "Te", "Te", "Te", "Te", "Te", "Te"], "positions_A": [[-25.231, -4.002, 20.836], [-23.274, -1.795, 23.757], [-25.255, -3.547, 23.386], [-23.295, -1.407, 21.217], [-21.298, -8.281, 20.961], [-19.311, -6.109, 23.775], [-21.297, -7.886, 23.524], [-19.347, -5.778, 21.212], [-21.314, -4.004, 20.823], [-19.312, -1.777, 23.678], [-21.289, -3.55, 23.371], [-19.321, -1.402, 21.13], [-21.317, 0.325, 20.738], [-19.326, 2.567, 23.639], [-21.296, 0.805, 23.284], [-19.308, 2.968, 21.094], [-17.352, -8.331, 20.892], [-15.336, -6.12, 23.676], [-17.33, -7.884, 23.433], [-15.383, -5.76, 21.121], [-17.375, -4.012, 20.761], [-15.353, -1.787, 23.628], [-17.335, -3.546, 23.304], [-15.347, -1.37, 21.087], [-17.335, 0.379, 20.739], [-15.384, 2.558, 23.689], [-17.35, 0.799, 23.302], [-15.342, 2.975, 21.143], [-17.326, 4.734, 20.75], [-15.375, 6.889, 23.782], [-17.341, 5.144, 23.323], [-15.326, 7.299, 21.246], [-13.398, -4.016, 20.69], [-11.406, -1.807, 23.674], [-13.38, -3.547, 23.24], [-11.367, -1.367, 21.143], [-13.348, 0.403, 20.807], [-11.416, 2.551, 23.75], [-13.39, 0.799, 23.37], [-11.392, 2.981, 21.207], [-13.365, 4.758, 20.893], [-11.416, 6.916, 23.829], [-13.38, 5.138, 23.472], [-11.399, 7.281, 21.276], [-9.369, 0.38, 20.844], [-7.447, 2.548, 23.777], [-9.422, 0.793, 23.399], [-7.464, 2.978, 21.24], [0.048, 0.081, 17.478], [-2.598, 2.986, 17.491], [-3.929, -0.794, 17.49], [-5.258, -4.58, 17.445], [-5.241, 5.896, 17.46], [-6.572, 2.114, 17.49], [-7.901, -1.664, 17.476], [-9.213, -5.442, 17.458], [-10.521, -9.204, 17.45], [-9.21, 5.003, 17.453], [-10.551, 1.232, 17.458], [-11.845, -2.53, 17.458], [-13.164, -6.284, 17.472], [-14.499, 0.367, 17.433], [-15.79, -3.396, 17.458], [-2.173, 0.733, 15.718], [-4.814, 3.626, 15.715], [-6.136, -0.136, 15.715], [-7.466, -3.9, 15.689], [-7.448, 6.531, 15.698], [-8.77, 2.743, 15.701], [-10.09, -1.014, 15.686], [-11.416, -4.774, 15.681], [-12.742, -8.544, 15.705], [-3.503, -3.034, 15.698], [-12.736, 1.88, 15.664], [-14.041, -1.887, 15.674], [-15.364, -5.648, 15.685], [-8.785, -7.681, 15.668], [-18.003, -2.756, 15.685], [-1.743, -1.5, 13.944], [-4.379, 1.391, 13.947], [-5.704, -2.368, 13.935], [-7.03, -6.14, 13.918], [-7.017, 4.289, 13.941], [-8.333, 0.521, 13.927], [-9.664, -3.248, 13.913], [-10.996, -7.021, 13.921], [-12.309, -10.79, 13.942], [-10.973, 3.43, 13.931], [-12.296, -0.354, 13.907], [-13.621, -4.123, 13.909], [-14.944, -7.897, 13.934], [-16.263, -1.224, 13.917], [-17.58, -4.992, 13.924], [0.0, 0.0, 10.542], [-2.64, 2.9, 10.542], [-3.959, -0.87, 10.542], [-5.279, -4.641, 10.542], [-5.279, 5.801, 10.542], [-6.599, 2.03, 10.542], [-7.919, -1.74, 10.542], [-9.238, -5.511, 10.542], [-10.558, -9.281, 10.542], [-9.238, 4.931, 10.542], [-10.558, 1.16, 10.542], [-11.878, -2.61, 10.542], [-13.198, -6.381, 10.542], [-14.518, 0.29, 10.542], [-15.837, -3.48, 10.542], [-2.2, 0.677, 8.772], [-4.839, 3.577, 8.772], [-6.159, -0.193, 8.772], [-7.479, -3.964, 8.772], [-7.479, 6.478, 8.772], [-8.798, 2.707, 8.772], [-10.118, -1.064, 8.772], [-11.438, -4.834, 8.772], [-12.758, -8.605, 8.772], [-3.519, -3.094, 8.772], [-12.758, 1.837, 8.772], [-14.078, -1.934, 8.772], [-15.397, -5.704, 8.772], [-8.798, -7.734, 8.772], [-18.037, -2.804, 8.772], [-1.76, -1.547, 7.0], [-4.399, 1.354, 7.0], [-5.719, -2.417, 7.0], [-7.039, -6.188, 7.0], [-7.039, 4.254, 7.0], [-8.359, 0.483, 7.0], [-9.678, -3.287, 7.0], [-10.998, -7.058, 7.0], [-12.318, -10.828, 7.0], [-10.998, 3.384, 7.0], [-12.318, -0.387, 7.0], [-13.638, -4.157, 7.0], [-14.958, -7.928, 7.0], [-16.277, -1.257, 7.0], [-17.597, -5.027, 7.0]]}, "structure_after_dft": {"cell_A": [[-7.919, 8.701, 0.0], [-11.878, -13.052, 0.0], [0.0, 0.0, 30.829]], "symbols": ["Sn", "Sn", "S", "S", "Sn", "Sn", "S", "S", "Sn", "Sn", "S", "S", "Sn", "Sn", "S", "S", "Sn", "Sn", "S", "S", "Sn", "Sn", "S", "S", "Sn", "Sn", "S", "S", "Sn", "Sn", "S", "S", "Sn", "Sn", "S", "S", "Sn", "Sn", "S", "S", "Sn", "Sn", "S", "S", "Sn", "Sn", "S", "S", "Te", "Te", "Te", "Te", "Te", "Te", "Te", "Te", "Te", "Te", "Te", "Te", "Te", "Te", "Te", "Zr", "Zr", "Zr", "Zr", "Zr", "Zr", "Zr", "Zr", "Zr", "Zr", "Zr", "Zr", "Zr", "Zr", "Zr", "Te", "Te", "Te", "Te", "Te", "Te", "Te", "Te", "Te", "Te", "Te", "Te", "Te", "Te", "Te", "Te", "Te", "Te", "Te", "Te", "Te", "Te", "Te", "Te", "Te", "Te", "Te", "Te", "Te", "Te", "Zr", "Zr", "Zr", "Zr", "Zr", "Zr", "Zr", "Zr", "Zr", "Zr", "Zr", "Zr", "Zr", "Zr", "Zr", "Te", "Te", "Te", "Te", "Te", "Te", "Te", "Te", "Te", "Te", "Te", "Te", "Te", "Te", "Te"], "positions_A": [[-25.236, -3.99, 20.811], [-23.262, -1.794, 23.72], [-25.251, -3.549, 23.355], [-23.302, -1.406, 21.174], [-21.298, -8.292, 20.918], [-19.303, -6.114, 23.705], [-21.293, -7.889, 23.467], [-19.358, -5.776, 21.136], [-21.331, -3.991, 20.771], [-19.293, -1.768, 23.599], [-21.281, -3.535, 23.307], [-19.319, -1.388, 21.045], [-21.326, 0.333, 20.676], [-19.318, 2.57, 23.56], [-21.292, 0.811, 23.21], [-19.308, 2.978, 21.004], [-17.364, -8.36, 20.823], [-15.337, -6.122, 23.6], [-17.332, -7.883, 23.349], [-15.394, -5.765, 21.035], [-17.392, -4.023, 20.669], [-15.345, -1.794, 23.532], [-17.332, -3.542, 23.199], [-15.338, -1.364, 20.987], [-17.327, 0.398, 20.656], [-15.377, 2.556, 23.6], [-17.343, 0.804, 23.21], [-15.334, 2.998, 21.048], [-17.33, 4.755, 20.66], [-15.382, 6.861, 23.756], [-17.344, 5.132, 23.232], [-15.324, 7.306, 21.225], [-13.411, -4.026, 20.588], [-11.41, -1.833, 23.612], [-13.385, -3.557, 23.13], [-11.361, -1.366, 21.081], [-13.328, 0.408, 20.722], [-11.419, 2.531, 23.682], [-13.394, 0.792, 23.276], [-11.395, 2.986, 21.135], [-13.363, 4.795, 20.83], [-11.41, 6.906, 23.795], [-13.376, 5.138, 23.406], [-11.397, 7.293, 21.243], [-9.355, 0.373, 20.783], [-7.45, 2.522, 23.756], [-9.43, 0.783, 23.332], [-7.468, 2.96, 21.216], [0.059, 0.105, 17.415], [-2.586, 2.987, 17.436], [-3.919, -0.788, 17.45], [-5.256, -4.579, 17.4], [-5.232, 5.914, 17.423], [-6.571, 2.117, 17.468], [-7.9, -1.676, 17.456], [-9.213, -5.456, 17.398], [-10.52, -9.196, 17.374], [-9.203, 5.026, 17.422], [-10.562, 1.242, 17.427], [-11.852, -2.536, 17.422], [-13.159, -6.287, 17.413], [-14.509, 0.376, 17.372], [-15.792, -3.379, 17.4], [-2.175, 0.732, 15.654], [-4.824, 3.639, 15.679], [-6.138, -0.137, 15.687], [-7.461, -3.909, 15.646], [-7.45, 6.536, 15.658], [-8.783, 2.757, 15.68], [-10.093, -1.008, 15.662], [-11.419, -4.769, 15.63], [-12.74, -8.545, 15.625], [-3.496, -3.045, 15.66], [-12.744, 1.882, 15.61], [-14.048, -1.878, 15.62], [-15.368, -5.64, 15.637], [-8.786, -7.681, 15.581], [-18.003, -2.754, 15.609], [-1.745, -1.507, 13.891], [-4.397, 1.39, 13.91], [-5.703, -2.365, 13.899], [-7.028, -6.134, 13.85], [-7.023, 4.28, 13.904], [-8.338, 0.523, 13.906], [-9.662, -3.239, 13.877], [-11.001, -7.016, 13.848], [-12.318, -10.796, 13.869], [-10.972, 3.426, 13.884], [-12.288, -0.356, 13.86], [-13.623, -4.124, 13.855], [-14.959, -7.899, 13.882], [-16.258, -1.23, 13.84], [-17.586, -5.001, 13.862], [0.0, 0.0, 10.669], [-2.64, 2.9, 10.669], [-3.959, -0.87, 10.669], [-5.279, -4.641, 10.669], [-5.279, 5.801, 10.669], [-6.599, 2.03, 10.669], [-7.919, -1.74, 10.669], [-9.238, -5.511, 10.669], [-10.558, -9.281, 10.669], [-9.238, 4.931, 10.669], [-10.558, 1.16, 10.669], [-11.878, -2.61, 10.669], [-13.198, -6.381, 10.669], [-14.518, 0.29, 10.669], [-15.837, -3.48, 10.669], [-2.2, 0.677, 8.9], [-4.839, 3.577, 8.9], [-6.159, -0.193, 8.9], [-7.479, -3.964, 8.9], [-7.479, 6.478, 8.9], [-8.798, 2.707, 8.9], [-10.118, -1.064, 8.9], [-11.438, -4.834, 8.9], [-12.758, -8.605, 8.9], [-3.519, -3.094, 8.9], [-12.758, 1.837, 8.9], [-14.078, -1.934, 8.9], [-15.397, -5.704, 8.9], [-8.798, -7.734, 8.9], [-18.037, -2.804, 8.9], [-1.76, -1.547, 7.123], [-4.399, 1.354, 7.123], [-5.719, -2.417, 7.123], [-7.039, -6.188, 7.123], [-7.039, 4.254, 7.123], [-8.359, 0.483, 7.123], [-9.678, -3.287, 7.123], [-10.998, -7.058, 7.123], [-12.318, -10.828, 7.123], [-10.998, 3.384, 7.123], [-12.318, -0.387, 7.123], [-13.638, -4.157, 7.123], [-14.958, -7.928, 7.123], [-16.277, -1.257, 7.123], [-17.597, -5.027, 7.123]]}}], "run_times": ["starting structure from the learned potential PET-MAD (138 atoms): 43 s on 16 vCPUs (AMD EPYC).", "r²SCAN+rVV10 relaxation in our DFT code (138 atoms): 779 s on 60 vCPUs (AMD EPYC).", "r²SCAN+rVV10 single point in our DFT code (138 atoms): 265 s on 60 vCPUs (AMD EPYC).", "r²SCAN+rVV10 single points on the whole and its two parts in our DFT code (138 atoms): 307 s on 60 vCPUs (AMD EPYC)."]}